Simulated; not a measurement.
{"formula": "Rb3TaCl2F6", "space_group": "C2/m", "property": "spin–orbit splittings at the band edges", "method": {"name": "r²SCAN with spin–orbit coupling", "program": "dft", "known_error": "In our tests on 11 semiconductors with no atom heavier than tellurium, r²SCAN's split-off energies were typically 5% under the measured ones (in Carrier and Wei, arXiv:cond-mat/0403409), while its gaps are usually too narrow, and its spin splittings have had only one test against measurement (Sakano et al., arXiv:1205.3005)."}, "notes": ["The bands, and so the gap, were made self-consistent with spin–orbit coupling, with no atom moved.", "The crystal has an inversion, which with time reversal keeps every level twofold, so no band's spins are split.", "The remaining notes are on the crystal's structure and ground state.", "The gap of a halide in r²SCAN is typically 25 to 35% too narrow, by our tests.", "With spin–orbit coupling a gap in r²SCAN is usually too narrow, so it needn't be nearer the real one than the gap without."], "structure": {"cell": {"a": 16.076, "b": 7.941, "c": 4.848, "beta": 83.73}, "sites": [["Rb", "2a", 0, 0, 0], ["Rb", "4f", 0.25, 0.25, 0.5], ["Ta", "2d", 0, 0.5, 0.5], ["Cl", "4i", 0.1951, 0, 1.0154], ["F", "4i", 0.3918, 0, 0.3692], ["F", "8j", 0.038, 0.3267, 0.245]], "relaxed_in": "r²SCAN", "starting_structure": "a calculated one from the Alexandria database"}, "values": {"r²SCAN_gap_without_the_coupling_eV": 3.97, "r²SCAN_gap_with_the_coupling_eV": 3.84, "valence_top_at": "Γ", "conduction_bottom_at": "Γ", "valence_spin_splitting_meV": 0, "valence_spin_splitting_coefficient_α_eV_Å": 0, "conduction_split_off_energy_eV": 0.47, "conduction_spin_splitting_meV": 0, "conduction_spin_splitting_coefficient_α_eV_Å": 0}, "ground_state": {"method": "r²SCAN", "program": "dft", "energy_above_hull_meV_per_atom": 57, "magnetic_order": "none"}, "notes_on_the_results": {"notes": ["Without the coupling, the valence edge at Γ has three levels within 197 meV. With it, the second pair of levels there lies 146 meV lower than the first, and the third 239 meV lower. The closest fit to one threefold level has a split-off energy of 106 meV. That doesn't count as a value, since without the coupling another level lies 385 meV lower, and the coupling here may be strong enough to mingle the two.", "Without the coupling, the conduction edge at Γ has three levels within 164 meV. With it, the second pair of levels there lies 143 meV higher than the first, and the third 557 meV higher. That fits one threefold level which the crystal field has split, with a split-off energy of 469 meV, though the levels' orbitals weren't examined."]}, "run_times": {"this_property": ["r²SCAN+SOC single point with band energies (12 atoms, 32 k-points, with a search for the band edges over many further k-points): 7 s on 16 vCPUs (AMD EPYC)."]}}